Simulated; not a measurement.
{"property": "binding energies and charge levels of a defect pair", "host": "SiGe, ordered as zinc blende (the real alloy is random)", "formula": "SiGe", "space_group": "F-43m", "defect": "B on a site of Si next to Sn on a site of Ge", "symbol": "B_Si–Sn_Ge", "method": "The defects' values and the gaps are calculated by DFT, and not measured. The main ones are the hybrid HSE06's, with r²SCAN's beside them where those were obtained. The program is the DFT code, a plane-wave PAW code, at 420 eV, with one mean-value k-point in each supercell. In every functional the cell is held at r²SCAN's lattice, and the host's sites and the distances between them are r²SCAN's. At each charge r²SCAN relaxed many starts in the small cell (sites, bonds made or broken, spins and random moves), and the best of those in the main cell. HSE06 then relaxed the best few at the charges that might be stable, with further starts where a carrier might settle on one atom. In the main cell the lowest states' energies add r²SCAN's change from that k-point to a 2×2×2 mesh. Charged cells have Kumagai and Oba's correction (Phys. Rev. B 89, 195205), by our own code, with the static permittivity. Band edges are the perfect crystal's in the same functional, a hybrid's from a coarse mesh plus r²SCAN's change to a fine one, and they aren't shifted to the measured gap. As a check of the size, r²SCAN's lowest structures were relaxed again in the large cell. There is no spin–orbit coupling, dispersion term or vibrational energy. Each run's spin is collinear and fixed. Open shells with no net spin were tried only on dangling bonds in a covalent crystal, or where some moments had turned over by themselves. Holes on separate anions were mostly tried only with parallel spins, so their net spin is undecided.", "known_error": "Against 60 measured levels of pairs, most of them in Si and none a deep one in an oxide, this method's HSE06 missed by 0.09 eV on average and by at most 0.42, so close levels or spins may be in the wrong order, and 14 of the 60 came out metastable or at or beyond a band's edge. Against 18 measured binding energies HSE06 missed by 0.21 eV on average and by at most 0.74, nearly always binding too strongly. Other functionals' values weren't checked against measurements. Levels in wide-gap oxides and nitrides are probably less sure, since they move with the share of exact exchange. The large cell moved about 95% of r²SCAN's levels and bindings by 0.09 eV or less, though it tends to move a layered host's further. Searching 61 defects again, with three times the random moves, found a lower state in HSE06 for 5 of them, by 0.2 to 0.5 eV, and at 7 of 183 stable charges.", "definitions": "The two parts are nearest neighbours of their kinds of site, and an interstitial lies beside its partner or on an atom beside it. A binding energy is the separate parts' energy less the pair's, so it's positive where they attract. At a fixed charge the parts share it in the cheapest way that their counted states allow, which may leave a hole (h⁺) or an electron (e⁻) to the crystal. At a given Fermi level each has its own stable charge, and electrons come and go at that level. A neutral defect is the lowest of its neutral state and its charged ones with their carriers given to the crystal, at the band's edge or self-trapped. Each charge has the lowest sites, shape and spin that were found for it, so a level may join states on unlike sites. Levels are thermodynamic. Stable charges, structures and unlabelled values are HSE06's. A level at or just beyond an edge is of a localised state, and may lie inside the real gap, above all where HSE06's is too narrow. Another functional's values are for the same charges, from its own valence band, and may lie outside its own gap. They're left out where no such state was obtained in it, or its lowest isn't counted. A state isn't counted if a carrier has over 30% of its weight spread on the far half of the atoms, so shallow, hydrogen-like levels are missing, and such a donor or acceptor shows as charged across the gap. Nor is one in which the host breaks down at an extreme charge, by joining its anions with more holes than the parts bring or by further atoms leaving their sites, though most that have a milder charge's shape do count, as do most pairs with v_O at +2. Such states weren't searched in full. A state's energy is its cell's less the perfect cell's, with its electrons exchanged at the valence band's top and no reservoir for its atoms. Its nearest atoms are in Å from its middle. An atom's moment is the spin in its share of the cell, which can be a neighbour's dangling bond's. A small v is a vacancy.", "notes_with_values_in_HSE06_unless_they_name_another_method": ["Some of these results are doubtful; see the notes after them."], "band_gap_eV": {"HSE06": 1.1, "r2SCAN": 0.77}, "binding_energies": {"at_fixed_charge": [{"reaction": "B_Si(-1) + Sn_Ge(0) → B_Si–Sn_Ge(-1)", "binding_eV": {"HSE06": 0.16, "r2SCAN": 0.16, "r2SCAN_in_the_large_cell": 0.16}}], "by_fermi_level_in_HSE06": [{"fermi_level": "the valence band's top", "reaction": "B_Si(-1) + Sn_Ge(0) → B_Si–Sn_Ge(-1)", "binding_eV": {"HSE06": 0.16}}, {"fermi_level": "mid-gap", "reaction": "B_Si(-1) + Sn_Ge(0) → B_Si–Sn_Ge(-1)", "binding_eV": {"HSE06": 0.16}}, {"fermi_level": "the conduction band's bottom", "reaction": "B_Si(-1) + Sn_Ge(0) → B_Si–Sn_Ge(-1)", "binding_eV": {"HSE06": 0.16}}], "between_neutral_defects_in_HSE06": {"binding_eV": {"HSE06": 0.16}, "with_their_carriers_in_the_crystal": ["B_Si–Sn_Ge(-1)", "B_Si(-1)"]}, "further_apart_in_r2SCAN": {"charge": -1, "about": "Some pairings beyond nearest neighbours, on the nearest pair's kinds of site, each relaxed once at its spin, with no search. A negative energy means that it's bound more strongly.", "pairings": [{"sites_apart_Å": 4.6, "energy_above_the_nearest_pair_eV": {"r2SCAN": 0.17}}]}}, "stable_charges_in_HSE06": [-1], "charge_transition_levels": [], "parts_alone": {"B_Si": {"stable_charges_in_HSE06": [-1], "charge_transition_levels": []}, "Sn_Ge": {"stable_charges_in_HSE06": [0], "charge_transition_levels": []}}, "states": [{"method": "HSE06, with r²SCAN's change to the finer mesh in its energy", "charge": -1, "stable_for_fermi_levels_eV": [0.0, 1.1], "net_spin_μB": 0, "structure": "One B lies on a 4-fold site of Si, with 3 Ge at 2.12 Å and 1 Sn at 2.28 Å. One Sn lies on a 4-fold site of Ge, with 1 B at 2.28 Å and 3 Si at 2.56 Å. Those two atoms are 2.28 Å apart.", "energy_eV": {"HSE06": -1250.578}, "of_which_Kumagai_Oba_correction_eV": 0.09, "nearest_atoms": ["B -0.66 0.66 -0.66", "Sn 0.66 -0.66 0.66", "Ge -1.84 1.84 0.65", "Ge -1.84 -0.65 -1.84", "Ge 0.65 1.84 -1.84", "Si 2.23 -2.23 -0.63", "Si -0.63 -2.23 2.23", "Si 2.23 0.63 2.23"]}], "search": {"charges_tried": [-3, -2, -1, 0, 1], "r2SCAN_relaxations_in_the_small_cell": 132, "r2SCAN_relaxations_in_the_main_cell": 6, "HSE06_relaxations": 1}, "host_crystal": {"lattice": "relaxed in r²SCAN", "primitive_cell_Å": ["2.7725 -2.7725 0.0000", "-2.7725 0.0000 -2.7724", "2.7725 2.7725 0.0000"], "atoms_Å": ["Ge 2.7725 2.7725 0.0000", "Si 1.3863 -1.3863 -1.3862"], "static_permittivity_in_r2SCAN_xx_yy_zz": [13.0, 13.0, 13.0], "supercells": {"small": {"atoms": 64, "nearest_image_Å": 11.1}, "main": {"atoms": 216, "nearest_image_Å": 16.6, "matrix": [[3, 6, 3], [3, 0, 3], [3, 0, -3]], "k_point": [0.23, -0.23, -0.25]}, "large": {"atoms": 512, "nearest_image_Å": 22.2}}}, "notes_on_the_results": {"notes_with_values_in_HSE06_unless_they_name_another_method": ["B_Si–Sn_Ge(-1) is metastable: in r²SCAN the same atoms are 0.49 eV lower as another defect, which isn't counted and wasn't itself searched. There: One B lies on a 4-fold site of Ge, with 3 Si at 2.06 Å and 1 Sn at 2.31 Å. One Sn lies 0.31 Å from a 4-fold site of Si, with 1 B at 2.31 Å and 3 Ge at 2.61 Å. Those two atoms are 2.31 Å apart.", "B_Si(-1) is metastable: in r²SCAN the same atoms are 0.30 eV lower as another defect, which isn't counted and wasn't itself searched. There: One Ge lies 0.31 Å from a 4-fold site of Si, with 1 B at 2.16 Å and 3 Ge at 2.48 Å. One B lies on a 4-fold site of Ge, with 3 Si at 2.08 Å and 1 Ge at 2.16 Å. Those two atoms are 2.16 Å apart.", "Sn_Ge(0) is metastable: in r²SCAN the same atoms are 0.19 eV lower as another defect, which isn't counted and wasn't itself searched. There: One Si lies on a 4-fold site of Ge, with 3 Si at 2.35 Å and 1 Sn at 2.54 Å. One Sn lies on a 4-fold site of Si, with 1 Si at 2.54 Å and 3 Ge at 2.58 Å. Those two atoms are 2.54 Å apart."]}, "run_times": ["search of many r²SCAN relaxations, four at a time, in the small cell, 8 runs (64 atoms): 430 to 869 s each on 16 vCPUs (AMD EPYC).", "r²SCAN relaxation, in the main cell, 8 runs: 5 to 7 s each on one H100.", "HSE06 band edges, in the primitive cell (2 atoms): 12 s on 32 vCPUs (AMD EPYC).", "r²SCAN band edges, in the primitive cell, 2 runs (2 atoms): 7 to 19 s each on 32 vCPUs (AMD EPYC).", "HSE06 relaxation, in the main cell, 2 runs: 10 to 12 s each on one H100.", "r²SCAN single point, in the main cell on 2×2×2 k-points, 4 runs: 7 to 8 s each on one H100.", "r²SCAN single point, in the main cell: 4 s on one H100.", "r²SCAN relaxation, in the large cell, 2 runs: 13 to 14 s each on one H100."]}